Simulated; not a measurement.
{"formula": "TaNb6Ru", "space_group": "I4/mmm", "property": "relaxed structure and formation energy", "method": {"name": "r²SCAN", "program": "dft", "known_error": "On alloys and other crystals with few anions or none in our tests, it missed measured formation enthalpies by 0.05 eV per atom and volumes by 1.5% on average. Its competing phases and elements may have used any of our builds. Put on one zero, their energies agreed within 0.13 meV per atom in nine of ten, but about one magnetic run in fifty ended in another state."}, "notes": ["A learned potential took the relaxation's first steps, and DFT finished it. No distortion of lower symmetry was looked for, except any that an order of spins or orbitals brings, so the crystal may be unstable against one.", "The values with spin–orbit coupling rest on a further run, with no atom moved. All the others leave it out.", "The hull is built from a list of measured and predicted phases of these elements, in the same method. Most of those were relaxed by a learned potential and then loosely by DFT, which in a few left the potential's cell as it was.", "In our tests the cohesive energies of 22 transition metals missed by 0.4 eV per atom on average, and a compound carries its elements' errors in proportion.", "The states at the Fermi level are averaged over about 0.1 eV.", "A label such as Nb1 counts that element's sites, in the structure's order.", "The formation energy is relative to bcc Ta, bcc Nb and hcp Ru.", "Our list of phases has no other structure of this formula, so none was compared."], "values": {"formation_energy_eV_per_atom": -0.126, "energy_above_hull_meV_per_atom": 29, "cohesive_energy_eV_per_atom": 6.73, "band_gap_eV": 0.0, "states_at_fermi_level_per_eV_per_atom": 0.8, "unenhanced_sommerfeld_coefficient_mJ_per_K2_per_mol_of_atoms": 1.87, "density_g_per_cm3": 10.05, "volume_Å3_per_atom": 17.34, "magnetic_order": "none", "formation_energy_with_spin_orbit_eV_per_atom": -0.127, "band_gap_with_spin_orbit_eV": 0.0, "states_at_fermi_level_with_spin_orbit_per_eV_per_atom": 0.8, "dimensions_of_bonding": 3, "is_polar": false, "nearest_neighbours_Å": {"Nb–Nb": 2.81, "Nb–Ru": 2.81, "Ta–Nb": 2.81}, "neighbours": {"Ta": "10 Nb (8 at 2.81 and 2 at 3.22 Å) and 4 Ru at 3.26 Å", "Nb1": "12 Nb (4 at 2.81, 4 at 2.87 and 4 at 3.26 Å), 1 Ta at 3.22 Å and 1 Ru at 3.32 Å", "Nb2": "2 Ta at 2.81 Å, 2 Ru at 2.81 Å and 10 Nb at 2.81 to 3.33 Å", "Ru": "10 Nb (8 at 2.81 and 2 at 3.32 Å) and 4 Ta at 3.26 Å"}, "lowest_mixture_of_other_formulas": [{"formula": "Nb8Ru", "space_group": "I4/mmm", "share_of_atoms": 0.703, "formation_energy_eV_per_atom": -0.13, "structure_is_from": "OQMD"}, {"formula": "Ta2Nb2Ru", "space_group": "I4/mmm", "share_of_atoms": 0.156, "formation_energy_eV_per_atom": -0.254, "structure_is_from": "Alexandria"}, {"formula": "Ta4Nb4Ru", "space_group": "I4/mmm", "share_of_atoms": 0.141, "formation_energy_eV_per_atom": -0.165, "structure_is_from": "Alexandria"}], "energy_above_that_mixture_meV_per_atom": 29}, "structure": {"cell": {"a": 4.606, "c": 13.072}, "sites": [["Ta", "2a", 0, 0, 0], ["Nb", "4e", 0, 0, 0.246], ["Nb", "8g", 0, 0.5, 0.1228], ["Ru", "2b", 0, 0, 0.5]], "relaxed_in": "r²SCAN", "before_relaxation": {"source": "a calculated one from the Alexandria database", "space_group": "I4/mmm", "cell": {"a": 4.626, "c": 13.152}, "sites": [["Ta", "2a", 0, 0, 0], ["Nb", "4e", 0, 0, 0.246], ["Nb", "8g", 0, 0.5, 0.1232], ["Ru", "2b", 0, 0, 0.5]]}}, "notes_on_the_results": {"notes": ["No lower state came from starting with parallel spins."]}, "run_times": {"relaxation_and_ground_state": ["The learned potential PET-MAD, first guess at the structure, which DFT may not use (8 atoms): 20 s on 4 vCPUs (Intel Xeon).", "r²SCAN single point, 5 runs (8 atoms): from 8 s (75 k-points, spin-polarised) to 18 s (800 k-points) on 4 vCPUs (AMD EPYC), summing to 58 s.", "r²SCAN relaxation (8 atoms, 256 k-points, 5 steps): 18 s on 4 vCPUs (AMD EPYC).", "r²SCAN relaxation (8 atoms, 800 k-points, 4 steps): 10 s on 16 vCPUs (AMD EPYC).", "r²SCAN single point with band energies (8 atoms, 288 k-points, bands at 153 k-points): 15 s on 4 vCPUs (AMD EPYC).", "r²SCAN single point with density of states (8 atoms, 147 k-points, 1,176-point k-mesh for the density of states): 19 s on 4 vCPUs (AMD EPYC).", "r²SCAN+SOC single point with density of states (8 atoms, 147 k-points, 1,176-point k-mesh for the density of states): 16 s on 16 vCPUs (AMD EPYC).", "Together these used 16 vCPU-minutes."]}}